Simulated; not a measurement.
{"title": "Co-reactant's ligand exchange, on α-cristobalite SiO₂(101) with 4.9 single silanols per nm²: first Si(OMe)₄ binds at O–H and loses OMe as MeOH; and in this step H₂O replaces the grafted group's OMe with OH, releasing MeOH", "sort": "co-reactant's ligand exchange", "process": "Steps of this sort occur in a co-reactant's half-cycle of atomic layer deposition. These molecules and this surface are one of many combinations that were calculated for comparison, and need not be a working process.", "equation": "O–Si(OMe)₃* + H₂O → O–Si(OH)(OMe)₂* + MeOH", "notation": "A star marks what is bound to the surface. The atoms before a grafted atom count the surface's hydrogens that its ligands have taken, and it may be bonded to more. OMe is methoxo.", "surface": "α-cristobalite SiO₂(101) with 4.9 single silanols per nm², carrying the product of O–H* + Si(OMe)₄ → O–Si(OMe)₃* + MeOH. Its Si atom is bonded to one O of the face's own", "molecules": ["Si(OMe)₄, tetramethoxysilane", "H₂O, water", "MeOH, methanol"], "series": [{"series": "on several surfaces: first Si(OMe)₄ binds at X–H and loses OMe as MeOH; and in this step H₂O replaces the grafted group's OMe with OH, releasing MeOH", "what_changes": "the surface", "here": "α-cristobalite SiO₂(101) with 4.9 single silanols per nm²"}, {"series": "on α-cristobalite SiO₂(101) with 4.9 single silanols per nm²: first M(OMe)₄ binds at O–H and loses OMe as MeOH; and in this step H₂O replaces the grafted group's OMe with OH, releasing MeOH", "what_changes": "the central atom M", "here": "Si"}, {"series": "on α-cristobalite SiO₂(101) with 4.9 single silanols per nm²: first SiL₄ binds at O–H and loses L as HL; and in this step H₂O replaces the grafted group's L with OH, releasing HL", "what_changes": "the ligand L", "here": "OMe"}, {"series": "on α-cristobalite SiO₂(101) with 4.9 single silanols per nm²: first a precursor of Si binds at O–H and loses OMe as MeOH; and in this step H₂O replaces the grafted group's OMe with OH, releasing MeOH", "what_changes": "the rest of the precursor", "here": "Si(OMe)₄"}, {"series": "on α-cristobalite SiO₂(101) with 4.9 single silanols per nm²: first Si(OMe)₄ binds at O–H and loses OMe as MeOH; and in this step H₂O replaces the grafted group's OMe with OH, releasing MeOH, with or without a helper, whose own adsorption counts in energies from the gas", "what_changes": "the helping molecule", "here": "none"}], "method": {"slab": "The slab was cut from the bulk crystal, with two sheets of tetrahedra. Its lowest layers are held at the bulk's places, and their cut bonds are capped with H. Its top was annealed with the learned potential PET-MAD-S 1.6, and r²SCAN+rVV10 then chose among several forms. The cell has r²SCAN+rVV10's own lattice constants. For this record DFT relaxed all but the 40 held atoms of the slab's 127 (Si₃₃C₃H₂₄O₆₇), in a periodic cell of 12.86 by 12.86 Å at 99° (1.63 nm²) that is 25 Å high. Any DFT that went into making the slab beforehand, as for its lattice constants, was done in our DFT code, another plane-wave PAW code.", "dft": "Plane-wave PAW DFT in VASP 6.6.1, with a cutoff of 500 eV, the Γ point alone, Gaussian smearing of 0.01 eV and a dipole correction. Each gas is one molecule in a box, at the same cutoff. The PAW datasets are VASP's C_GW_new, H_GW, O_GW_new and Si, whose projectors are applied in real space on slabs. Structures were converged on r²SCAN+rVV10's own forces, to 0.03 eV/Å unless a doubt says otherwise, by our optimiser, in which a learned potential only chooses the next point. Each energy is then a single point from a fresh start, with its total moment held at a whole number. Where a closed shell on a slab had orbitals that polarise easily, or a narrow gap, a start with opposed moments was tried too, and a triplet if that won, if the gap was narrow or, in r²SCAN+rVV10, if one atom had filled and empty levels close together. A molecule with a small gap was tried at other total moments. Other methods began from r²SCAN+rVV10's moments, and on a slab kept an open shell's total. The lowest state is given, and that search can miss a lower one. The values in HSE06-D3(BJ), rev-vdW-DF2 and RPBE are such single points on r²SCAN+rVV10's structures, and not those methods' own minima or saddles. RPBE has no dispersion term, so can put a state that dispersion binds, as it does a large adsorbed molecule, far too high. Short launches in RPBE start each run, seed its spins, and print the charges of r²SCAN+rVV10's orbitals, which they then hold still. Their energies and forces, of which VASP can warn, aren't used.", "search": "Paths were searched with the potential PET-MAD (PET-MAD-S 1.6, learned from r²SCAN without spin), with D3(BJ) added. From 8 choices of reacting atoms it relaxed 320 poses with the bonds half made, tried to climb from 36 of them to saddles, and drove the bonds from 20 other starts, and found 50 paths, repeats included. The choices were of these sorts: at the grafted Si, with the molecule's hydrogen going straight to the OMe; at the grafted Si, with the molecule's proton passed on by an OH bonded to one Si. A second learned potential made 182 further searches for saddles and relaxed 200 poses of the adsorbed gas. The path that is given began as the second potential's proposal. 8 of the lowest paths were then tried in DFT. The record gives one that runs downhill from the gas if there is one, and otherwise the lowest, preferring those without side reactions. Each saddle has a negative curvature in DFT, and was followed down on both sides. A lower path, or another reaction altogether, may exist. Any barrier between the gas and the path's start wasn't searched for in DFT.", "clusters": "A value “on a cluster” is the slab's in HSE06-D3(BJ), plus the named method's less HSE06-D3(BJ)'s on CH12O6Si2, which is cut from each structure around the reacting atoms, with H on its 6 cut bonds. A gas is its own cluster. Those runs are PySCF's, all-electron and scalar-relativistic (X2C), with density fitting and no counterpoise correction. The functionals are in x2c-TZVPPall with added diffuse functions, and the VV10 and rVV10 terms are evaluated on densities that were converged without them. CCSD(T) is on restricted Hartree–Fock orbitals in x2c-TZVPPall, with a frozen core, and without the empty natural orbitals that MP2 and HSE06 hardly fill. MP2 adds those orbitals and the step to x2c-QZVPPall with diffuse functions, without extrapolating. Whatever the cluster leaves out, such as most of a molecule's binding by dispersion, stays the hybrid's. As a test of the cut, the change from r²SCAN+rVV10 to HSE06-D3(BJ) in the barrier differs by 0.04 eV between cluster and slab, or 4% of that value. In six other cases, ωB97M-V's values on a cluster lay a mean 0.07 eV (6%) from its values on the whole slab in our DFT code, mostly binding more, and 0.19 eV (25%) for one adsorption.", "zero_point_terms": "They are harmonic, from the vibrations of 15 atoms at and around the reacting bonds, with all the others held. Each is for r²SCAN+rVV10's own states, and needn't suit a method whose value is between others. DFT's are from central differences of 0.03 Å, which soften the turning of an X–H, so that a free H₂'s or HF's reads up to about 200i cm⁻¹. "}, "known_errors": ["This sort of step missed our check against measurements. Against 4 measured apparent activation energies, of silanes with silica's OH and of water with Al–CH₃, with zero-point terms added, r²SCAN+rVV10 was off by 0.27 eV on average (31% of their mean size), and too low in 2. On the same structures the error was 0.26 eV (30%) in HSE06-D3(BJ), 0.28 eV (33%) in rev-vdW-DF2, 0.48 eV (56%) in RPBE. Of 5 differences over 0.3 eV between those cases, r²SCAN+rVV10 had the right sign in 3, and was off by 0.45 eV (55%) on average. One reference was measured in supercritical CO₂, and one is our slope through two measured rates. No barrier of a metal precursor, or on a nitride, was checked. As a rough test of energies, one molecule's ligand exchanges in r²SCAN+rVV10 released this share of a whole cycle's measured heat, which includes the film's condensation: 72% for Al₂O₃. These checks, and any counts of repeated searches, are from calculations in our DFT code, another code. On our DFT code's structures for 81 cases, VASP's barriers and energies differed from that code's by a mean 0.016 eV in r²SCAN+rVV10 (1.4% of their mean size), by 0.009 eV or less in HSE06-D3(BJ) and RPBE (under 1%), and by 0.031 eV in rev-vdW-DF2 (3%). In the 38 quickest of 64 cases that were repeated whole, r²SCAN+rVV10's values differed by a median 0.013 eV (1%). But three of those searches ended with another path or site, and had values up to fourfold, or 1.5 eV, apart.", "In 97 random steps of this kind, searched with one potential, a second search with twice the tries found a path more than 0.1 eV lower, or one with no barrier, in 16, where barriers averaged 0.9 eV. Three slower ones hadn't ended, and neither search can find a mechanism that wasn't among its routes.", "In our DFT code, a finer k-mesh moved barriers and reaction energies by under 0.01 eV on average (under 1%), and by 0.17 eV at most.", "Energies are electronic ones, extrapolated to no smearing, with no zero-point, thermal or entropy terms and no spin–orbit coupling. They hold for this slab and coverage, and the slab's size wasn't varied for this case."], "doubts": ["Some of these results are doubtful; see the notes after them."], "reacting_bonds": {"site_and_mechanism": "at the grafted Si, with the molecule's proton passed on by an OH bonded to one Si", "bonds_to_form": ["Si112–O128", "H129–O104", "H108–O119"], "bonds_to_break": ["O128–H129", "O104–H108", "Si112–O119"]}, "outcome": "Three saddles were found on the path.", "values": [{"quantity": "barrier", "definition": "The energy of saddle 2 less that of the adsorbed complex. It's the path's largest rise from a minimum to a later saddle. The path itself starts 0.52 eV above the latter, and no barrier between those two was calculated.", "eV": {"r²SCAN+rVV10": 1.14, "CCSD(T) on a cluster": 1.49, "HSE06-D3(BJ)": 1.36, "rev-vdW-DF2": 1.14, "RPBE": 1.65, "ωB97M-V on a cluster": 1.42}, "agreement": "The slab's 3 methods with dispersion span 0.22 eV, or 19% of r²SCAN+rVV10's value.", "zero_point_term_to_add_eV": {"r²SCAN+rVV10": -0.08}}, {"quantity": "saddle's energy from the gas", "definition": "The energy of saddle 2 less that of the reactants apart. It's negative where the saddle lies below the gas's level.", "eV": {"r²SCAN+rVV10": 0.38, "CCSD(T) on a cluster": 0.74, "HSE06-D3(BJ)": 0.6, "rev-vdW-DF2": 0.43, "RPBE": 1.27, "ωB97M-V on a cluster": 0.67}, "agreement": "The slab's 3 methods with dispersion agree on the sign, and span 0.22 eV, or 58% of r²SCAN+rVV10's value. RPBE, without dispersion, has the same sign as r²SCAN+rVV10.", "zero_point_term_to_add_eV": {"r²SCAN+rVV10": 0.02}}, {"quantity": "reverse barrier", "definition": "The energy of saddle 2 less that of the path's end. It's the largest such rise on the way back from the path's end.", "eV": {"r²SCAN+rVV10": 0.9, "CCSD(T) on a cluster": 1.13, "HSE06-D3(BJ)": 1.02, "rev-vdW-DF2": 0.84, "RPBE": 1.3, "ωB97M-V on a cluster": 1.09}, "agreement": "The slab's 3 methods with dispersion span 0.18 eV, or 20% of r²SCAN+rVV10's value.", "zero_point_term_to_add_eV": {"r²SCAN+rVV10": -0.08}}, {"quantity": "adsorption energy", "definition": "The energy of the adsorbed complex less that of the reactants apart. It's negative where the gas binds, before it reacts. Only places near the reacting sites were searched.", "eV": {"r²SCAN+rVV10": -0.76, "CCSD(T) on a cluster": -0.75, "HSE06-D3(BJ)": -0.75, "rev-vdW-DF2": -0.71, "RPBE": -0.38, "ωB97M-V on a cluster": -0.75}, "agreement": "The slab's 3 methods with dispersion agree on the sign, and span 0.05 eV, or 7% of r²SCAN+rVV10's value. RPBE, without dispersion, has the same sign as r²SCAN+rVV10.", "zero_point_term_to_add_eV": {"r²SCAN+rVV10": 0.1}}, {"quantity": "reaction energy", "definition": "The energy of the products apart less that of the reactants apart. It's negative where the step releases energy. The surface after was relaxed from this path's end, and may not be in its lowest form.", "eV": {"r²SCAN+rVV10": 0.17, "CCSD(T) on a cluster": 0.22, "HSE06-D3(BJ)": 0.17, "rev-vdW-DF2": 0.22, "RPBE": 0.0, "ωB97M-V on a cluster": 0.19}, "agreement": "The slab's 3 methods with dispersion agree on the sign, and span 0.05 eV, or 29% of r²SCAN+rVV10's value.", "zero_point_term_to_add_eV": {"r²SCAN+rVV10": 0.05}}, {"quantity": "reaction energy to the lowest product found", "definition": "The same equation's energy, to the lowest product of a separate search over sites and conformers, which a learned potential proposed and DFT relaxed. No path to that product was calculated. This case's series take this value. Its route or site, before it relaxed: at the grafted Si, with the molecule's proton passed on by an OH bonded to one Si. In it O105 is bonded to H129 and Si82; Si112 is bonded to O114, O98, O119 and O128; O128 is bonded to H130 and Si112; H129 is bonded to O105.", "eV": {"r²SCAN+rVV10": 0.0, "HSE06-D3(BJ)": 0.01, "rev-vdW-DF2": 0.04, "RPBE": -0.06}, "agreement": "The slab's 3 methods with dispersion span 0.04 eV."}, {"quantity": "reaction energy before anything leaves", "definition": "The energy of the path's end less that of the reactants apart.", "eV": {"r²SCAN+rVV10": -0.52, "CCSD(T) on a cluster": -0.39, "HSE06-D3(BJ)": -0.42, "rev-vdW-DF2": -0.41, "RPBE": -0.02, "ωB97M-V on a cluster": -0.43}, "agreement": "The slab's 3 methods with dispersion agree on the sign, and span 0.11 eV, or 21% of r²SCAN+rVV10's value.", "zero_point_term_to_add_eV": {"r²SCAN+rVV10": 0.1}}, {"quantity": "desorption energy of what leaves", "definition": "The energy of the products apart less that of the path's end. It includes the surface's relaxation afterwards, and no barrier to it was searched for.", "eV": {"r²SCAN+rVV10": 0.69, "CCSD(T) on a cluster": 0.61, "HSE06-D3(BJ)": 0.6, "rev-vdW-DF2": 0.63, "RPBE": 0.03, "ωB97M-V on a cluster": 0.62}, "agreement": "The slab's 3 methods with dispersion agree on the sign, and span 0.09 eV, or 13% of r²SCAN+rVV10's value.", "zero_point_term_to_add_eV": {"r²SCAN+rVV10": -0.05}}], "rate_constants": {"about": "log₁₀ of rates in s⁻¹ over one saddle at one site, by harmonic transition-state theory. Each takes its method's energies, and r²SCAN+rVV10's quantum vibrations of the atoms that the zero-point terms cover, with those under 50 cm⁻¹ raised to that. The spread is that of the methods with dispersion. It isn't the whole error, since tunnelling, other paths, anharmonic motion and the other atoms' entropy are left out. None is given where a barrier is too low for the theory, or from a molecule that the method binds by under 3kT. They haven't been checked against measurements, and aren't rates of growth or etching.", "tables": [{"of": "From the gas over saddle 2. It's for a free site and an ideal gas at 1 Torr, and holds while adsorbed molecules mostly desorb again. None is given where they would mostly fill the site.", "rates": [{"celsius": 100, "log10_per_second": {"r²SCAN+rVV10": -4.4, "CCSD(T) on a cluster": -9.3, "HSE06-D3(BJ)": -7.4, "rev-vdW-DF2": -5.1, "RPBE": -16.5, "ωB97M-V on a cluster": -8.3}, "spread_in_decades": 4.9}, {"celsius": 200, "log10_per_second": {"r²SCAN+rVV10": -3.5, "CCSD(T) on a cluster": -7.4, "HSE06-D3(BJ)": -5.9, "rev-vdW-DF2": -4.1, "RPBE": -13.0, "ωB97M-V on a cluster": -6.6}, "spread_in_decades": 3.9}, {"celsius": 300, "log10_per_second": {"r²SCAN+rVV10": -2.9, "CCSD(T) on a cluster": -6.1, "HSE06-D3(BJ)": -4.9, "rev-vdW-DF2": -3.4, "RPBE": -10.8, "ωB97M-V on a cluster": -5.5}, "spread_in_decades": 3.2}, {"celsius": 400, "log10_per_second": {"r²SCAN+rVV10": -2.5, "CCSD(T) on a cluster": -5.2, "HSE06-D3(BJ)": -4.2, "rev-vdW-DF2": -2.9, "RPBE": -9.2, "ωB97M-V on a cluster": -4.7}, "spread_in_decades": 2.7}]}, {"of": "From the adsorbed complex over saddle 2. The molecule can desorb instead, so this doesn't rank gases by how readily they react.", "rates": [{"celsius": 100, "log10_per_second": {"r²SCAN+rVV10": -3.0, "CCSD(T) on a cluster": -7.7, "HSE06-D3(BJ)": -5.9, "rev-vdW-DF2": -2.9, "RPBE": -9.9, "ωB97M-V on a cluster": -6.7}, "spread_in_decades": 4.8}, {"celsius": 200, "log10_per_second": {"r²SCAN+rVV10": -0.1, "CCSD(T) on a cluster": -3.9, "HSE06-D3(BJ)": -2.4, "rev-vdW-DF2": -0.1, "RPBE": -5.6, "ωB97M-V on a cluster": -3.1}, "spread_in_decades": 3.8}, {"celsius": 300, "log10_per_second": {"r²SCAN+rVV10": 1.7, "CCSD(T) on a cluster": -1.4, "HSE06-D3(BJ)": -0.2, "rev-vdW-DF2": 1.7, "RPBE": -2.8, "ωB97M-V on a cluster": -0.7}, "spread_in_decades": 3.1}, {"celsius": 400, "log10_per_second": {"r²SCAN+rVV10": 3.0, "CCSD(T) on a cluster": 0.4, "HSE06-D3(BJ)": 1.4, "rev-vdW-DF2": 3.0, "RPBE": -0.8, "ωB97M-V on a cluster": 0.9}, "spread_in_decades": 2.6}]}, {"of": "Backwards from the path's end over saddle 2. The molecule can desorb instead, so this doesn't rank gases by how readily they react.", "rates": [{"celsius": 100, "log10_per_second": {"r²SCAN+rVV10": 0.0, "CCSD(T) on a cluster": -3.2, "HSE06-D3(BJ)": -1.7, "rev-vdW-DF2": 0.8, "RPBE": null, "ωB97M-V on a cluster": -2.6}, "spread_in_decades": 4.0}, {"celsius": 200, "log10_per_second": {"r²SCAN+rVV10": 2.2, "CCSD(T) on a cluster": -0.3, "HSE06-D3(BJ)": 0.9, "rev-vdW-DF2": 2.8, "RPBE": null, "ωB97M-V on a cluster": 0.1}, "spread_in_decades": 3.1}, {"celsius": 300, "log10_per_second": {"r²SCAN+rVV10": 3.6, "CCSD(T) on a cluster": 1.5, "HSE06-D3(BJ)": 2.5, "rev-vdW-DF2": 4.1, "RPBE": null, "ωB97M-V on a cluster": 1.9}, "spread_in_decades": 2.6}, {"celsius": 400, "log10_per_second": {"r²SCAN+rVV10": 4.6, "CCSD(T) on a cluster": 2.8, "HSE06-D3(BJ)": 3.6, "rev-vdW-DF2": 5.0, "RPBE": null, "ωB97M-V on a cluster": 3.1}, "spread_in_decades": 2.2}]}]}, "notes": ["Where two minima follow each other on the path, the saddle between them wasn't located. They can differ in conformation or in bonding.", "HSE06-D3(BJ)'s exact exchange is on VASP's coarser grid (PRECFOCK = Fast). "], "states": {"about": "All of these are r²SCAN+rVV10's, unless a key names another method. An atom's number is its place in the cell, and a bonded neighbour is any atom within about 1.3 times the sum of the covalent radii, which at a saddle can be a mere contact. Energies count from the surface before the step, with any arriving gas far away. An imaginary wavenumber is from DFT's curvature along a direction that the optimiser's model gave, so its size is roughly a lower limit. Stiff vibrations are the harmonic ones above 1300 cm⁻¹, of the atoms around the reacting bonds alone. A slab's gap and edges are those of the whole thin slab at its k-points, surface states and underside included, so they aren't the material's own. Where a molecule has no bound empty level, its LUMO is a state of its box. The dipole is the whole cell's, and is positive where its positive end is on top. Bader's charges are from VASP's smooth valence density, in basins that critic2 found, and in tests lay up to 0.23 e from those of our DFT code (about 6% of Si's, and 10% of H's). ", "in_order": [{"state": "the surface before the step", "is": "a minimum", "lengths_Å": {"H108–O119": 1.87, "O104–H108": 0.97, "Si112–O119": 1.62}, "stiff_vibrations_per_cm": [1473, 1479, 1486, 3028, 3106, 3152, 3572], "bonded_neighbours_Å": {"O104": "H108 0.97, Si81 1.61", "H108": "O104 0.97", "Si112": "O98 1.61, O114 1.62, O119 1.62, O124 1.63", "O119": "C118 1.44, Si112 1.62"}, "bader_charges_e": {"O104": -1.5, "H108": 0.7, "Si112": 3.22, "O119": -1.39}, "gap_eV": {"r²SCAN+rVV10": 6.24, "HSE06-D3(BJ)": 7.29}, "band_edges_from_the_vacuum_eV": {"r²SCAN+rVV10": {"highest_filled": -7.34, "lowest_empty": -1.09}, "HSE06-D3(BJ)": {"highest_filled": -8.21, "lowest_empty": -0.92}}, "dipole_e_Å": 0.35}, {"state": "the arriving gas", "is": "a molecule of H₂O", "lengths_Å": {"O128–H129": 0.96}, "stiff_vibrations_per_cm": [1629, 3778, 3882], "bonded_neighbours_Å": {"O128": "H129 0.96, H130 0.96", "H129": "O128 0.96"}, "bader_charges_e": {"O128": -1.25, "H129": 0.62}, "homo_lumo_gap_eV": {"r²SCAN+rVV10": 7.19, "HSE06-D3(BJ)": 7.95}}, {"state": "the adsorbed complex", "is": "a minimum off the path, the lowest that was found with the gas whole, which may lie at another site", "energy_eV": -0.76, "lengths_Å": {"O128–H129": 0.99, "H129–O105": 1.69, "O128–H103": 1.76}, "bonded_neighbours_Å": {"H103": "O100 0.98", "O105": "H109 0.99, Si82 1.63", "O128": "H130 0.96, H129 0.99", "H129": "O128 0.99"}, "bader_charges_e": {"H103": 0.7, "O105": -1.52, "O128": -1.35, "H129": 0.71, "sum over the atoms from the gas": 0.02}, "gap_eV": {"r²SCAN+rVV10": 6.27, "HSE06-D3(BJ)": 7.16}, "dipole_e_Å": 0.61}, {"state": "the path's start", "is": "a minimum", "energy_eV": -0.24, "lengths_Å": {"Si112–O128": 3.96, "H129–O104": 2.17, "H108–O119": 1.75, "O128–H129": 0.97, "O104–H108": 0.98, "Si112–O119": 1.63}}, {"state": "saddle 1", "is": "a saddle", "energy_eV": 0.17, "lengths_Å": {"Si112–O128": 2.13, "H129–O104": 1.86, "H108–O119": 1.93, "O128–H129": 0.97, "O104–H108": 0.98, "Si112–O119": 1.66}, "angles_deg": {"H129–O128–Si112": 115, "O119–Si112–O128": 76, "O128–H129–O104": 154, "H108–O104–H129": 78, "O104–H108–O119": 147, "Si112–O119–H108": 113}, "bonded_neighbours_Å": {"O104": "H108 0.98, Si81 1.62", "H108": "O104 0.98", "Si112": "O98 1.64, O114 1.66, O119 1.66, O124 1.68, O128 2.13", "O119": "C118 1.43, Si112 1.66", "O128": "H129 0.97, H130 0.98, Si112 2.13", "H129": "O128 0.97"}, "bader_charges_e": {"O104": -1.52, "H108": 0.72, "Si112": 3.22, "O119": -1.37, "O128": -1.38, "H129": 0.68}, "gap_eV": {"r²SCAN+rVV10": 5.2, "HSE06-D3(BJ)": 6.19}, "dipole_e_Å": 0.18}, {"state": "intermediate 1", "is": "a minimum", "energy_eV": 0.17, "lengths_Å": {"Si112–O128": 2.03, "H129–O104": 1.83, "H108–O119": 1.94, "O128–H129": 0.98, "O104–H108": 0.98, "Si112–O119": 1.67}}, {"state": "intermediate 2", "is": "a minimum", "energy_eV": 0.17, "lengths_Å": {"Si112–O128": 1.89, "H129–O104": 1.83, "H108–O119": 1.83, "O128–H129": 0.98, "O104–H108": 0.98, "Si112–O119": 1.7}}, {"state": "saddle 2", "is": "a saddle", "energy_eV": 0.38, "lengths_Å": {"Si112–O128": 1.78, "H129–O104": 1.41, "H108–O119": 1.19, "O128–H129": 1.09, "O104–H108": 1.23, "Si112–O119": 1.8}, "angles_deg": {"H129–O128–Si112": 115, "O119–Si112–O128": 82, "O128–H129–O104": 162, "H108–O104–H129": 76, "O104–H108–O119": 158, "Si112–O119–H108": 116}, "imaginary_wavenumber_per_cm": 715, "bonded_neighbours_Å": {"O104": "H108 1.23, Si81 1.61", "H108": "O119 1.19, O104 1.23", "Si112": "O98 1.63, O114 1.64, O124 1.77, O128 1.78, O119 1.80", "O119": "H108 1.19, C118 1.44, Si112 1.80", "O128": "H130 1.00, H129 1.09, Si112 1.78", "H129": "O128 1.09"}, "bader_charges_e": {"O104": -1.48, "H108": 0.67, "Si112": 3.24, "O119": -1.33, "O128": -1.43, "H129": 0.67}, "gap_eV": {"r²SCAN+rVV10": 5.84, "HSE06-D3(BJ)": 6.86}, "dipole_e_Å": 0.33}, {"state": "intermediate 3", "is": "a minimum", "energy_eV": -0.22, "lengths_Å": {"Si112–O128": 1.66, "H129–O104": 0.98, "H108–O119": 0.98, "O128–H129": 1.81, "O104–H108": 1.94, "Si112–O119": 2.04}}, {"state": "saddle 3", "is": "a saddle", "energy_eV": -0.21, "lengths_Å": {"Si112–O128": 1.64, "H129–O104": 0.98, "H108–O119": 0.97, "O128–H129": 1.84, "O104–H108": 2.12, "Si112–O119": 2.32}, "angles_deg": {"H129–O128–Si112": 120, "O119–Si112–O128": 78, "O128–H129–O104": 164, "H108–O104–H129": 75, "O104–H108–O119": 129, "Si112–O119–H108": 120}, "bonded_neighbours_Å": {"O104": "H129 0.98, Si81 1.62", "H108": "O119 0.97", "Si112": "O98 1.61, O114 1.62, O128 1.64, O124 1.72", "O119": "H108 0.97, C118 1.43", "O128": "H130 0.97, Si112 1.64", "H129": "O104 0.98"}, "bader_charges_e": {"O104": -1.48, "H108": 0.65, "Si112": 3.23, "O119": -1.21, "O128": -1.47, "H129": 0.68}, "gap_eV": {"r²SCAN+rVV10": 5.76, "HSE06-D3(BJ)": 6.82}, "dipole_e_Å": 0.24}, {"state": "the path's end", "is": "a minimum", "energy_eV": -0.52, "lengths_Å": {"Si112–O128": 1.62, "H129–O104": 0.99, "H108–O119": 0.98, "O128–H129": 2.83, "O104–H108": 2.89, "Si112–O119": 3.18}, "bonded_neighbours_Å": {"O104": "H129 0.99, Si81 1.60", "H108": "O119 0.98", "Si112": "O98 1.61, O114 1.61, O128 1.62, O124 1.67", "O119": "H108 0.98, C118 1.43", "O128": "H130 0.96, Si112 1.62", "H129": "O104 0.99"}, "bader_charges_e": {"O104": -1.52, "H108": 0.65, "Si112": 3.23, "O119": -1.2, "O128": -1.47, "H129": 0.7}, "gap_eV": {"r²SCAN+rVV10": 5.69, "HSE06-D3(BJ)": 6.76}, "dipole_e_Å": 0.23}, {"state": "the surface after the step", "is": "a minimum", "lengths_Å": {"Si112–O128": 1.63, "H129–O104": 0.97, "O128–H129": 1.92}, "stiff_vibrations_per_cm": [3579, 3614], "bonded_neighbours_Å": {"O104": "H129 0.97, Si81 1.61", "Si112": "O98 1.60, O114 1.61, O128 1.63, O124 1.66", "O128": "H130 0.97, Si112 1.63", "H129": "O104 0.97"}, "bader_charges_e": {"O104": -1.48, "Si112": 3.22, "O128": -1.47, "H129": 0.67}, "gap_eV": {"r²SCAN+rVV10": 6.27, "HSE06-D3(BJ)": 7.28}, "band_edges_from_the_vacuum_eV": {"r²SCAN+rVV10": {"highest_filled": -7.51, "lowest_empty": -1.24}, "HSE06-D3(BJ)": {"highest_filled": -8.4, "lowest_empty": -1.12}}, "dipole_e_Å": 0.24}, {"state": "the leaving gas", "is": "a molecule of CH₄O", "lengths_Å": {"H108–O119": 0.96}, "stiff_vibrations_per_cm": [1365, 1466, 1487, 1499, 2981, 3035, 3111, 3799], "bonded_neighbours_Å": {"H108": "O119 0.96", "O119": "H108 0.96, C118 1.42"}, "bader_charges_e": {"H108": 0.59, "O119": -1.15}, "homo_lumo_gap_eV": {"r²SCAN+rVV10": 6.39, "HSE06-D3(BJ)": 7.05}}]}, "structures": {"about": "Positions in Å of the reacting groups and the atoms that hold them, with the vacuum along +z. The slab is periodic in its plane, so two bonded atoms may be printed a cell apart. The minima and saddles are r²SCAN+rVV10's.", "the path's start": "Si81 5.11 12.26 12.84; O98 1.22 11.24 13.73; O104 5.01 11.74 14.37; H108 4.18 11.39 14.75; Si112 1.34 11.11 15.33; O114 0.47 9.89 15.94; C118 3.35 9.59 16.33; O119 2.88 10.83 15.78; H120 3.28 8.79 15.60; H121 2.78 9.33 17.22; H122 4.40 9.74 16.60; O124 0.84 12.58 15.82; O128 3.83 14.13 15.94; H129 4.38 13.51 15.45; H130 3.21 14.50 15.28", "saddle 1": "Si81 5.07 12.22 12.79; O98 1.33 11.44 13.68; O104 4.97 11.65 14.30; H108 4.30 10.99 14.57; Si112 1.41 11.29 15.31; O114 0.43 10.00 15.72; C118 2.94 9.18 16.16; O119 2.83 10.55 15.75; H120 2.58 8.51 15.37; H121 2.36 9.00 17.06; H122 3.99 8.99 16.35; O124 0.41 12.54 15.81; O128 2.79 12.90 15.47; H129 3.69 12.69 15.18; H130 2.48 13.70 15.00", "saddle 2": "Si81 5.05 12.30 12.86; O98 1.01 11.27 13.76; O104 4.70 11.80 14.35; H108 3.88 10.97 14.74; Si112 1.47 11.61 15.29; O114 0.87 10.70 16.53; C118 2.83 9.13 15.54; O119 2.91 10.54 15.29; H120 1.97 8.70 15.02; H121 2.72 8.97 16.62; H122 3.75 8.67 15.17; O124 0.26 12.89 15.44; O128 2.72 12.87 15.35; H129 3.68 12.57 14.94; H130 2.42 13.74 14.97", "saddle 3": "Si81 5.09 12.30 12.82; O98 0.97 11.16 13.82; O104 4.84 11.61 14.26; H108 3.55 10.02 14.76; Si112 1.20 11.66 15.34; O114 0.70 10.71 16.55; C118 2.35 8.66 15.57; O119 2.82 10.00 15.40; H120 1.46 8.48 14.96; H121 2.10 8.52 16.62; H122 3.14 7.96 15.28; O124 -0.01 12.89 15.36; O128 2.57 12.55 15.58; H129 4.16 12.02 14.83; H130 2.44 13.48 15.33", "the path's end": "Si81 5.09 12.28 12.85; O98 1.11 11.34 13.75; O104 5.00 11.71 14.33; H108 3.92 9.04 14.66; Si112 0.93 11.69 15.30; O114 0.54 10.41 16.20; C118 3.74 9.54 16.54; O119 3.42 9.72 15.16; H120 3.40 8.57 16.90; H121 3.22 10.33 17.09; H122 4.82 9.63 16.71; O124 -0.32 12.80 15.35; O128 2.22 12.38 15.98; H129 4.31 11.05 14.61; H130 2.55 13.19 15.56"}, "notes_on_the_results": {"doubts": ["The path's start lies 0.52 eV above the adsorbed complex. No path up to it was converged, so a higher saddle may lie there. Or a much easier way may start from that complex."]}, "run_times": ["search for the lowest product with the learned potential PET-MAD and D3(BJ), 2 runs (130 to 133 atoms): 533 to 606 s each on 16 vCPUs (AMD EPYC, Intel Xeon).", "first guesses at the step's saddles with the learned potential PET-MAD and D3(BJ), 2 runs (130 to 133 atoms): 456 to 545 s each on 16 vCPUs (AMD EPYC).", "relaxations with a learned potential, and not DFT, 3 runs (124 to 130 atoms): 20 to 82 s each on one shared H100.", "checks of the proposed structures with the learned potential PET-MAD and D3(BJ), 3 runs (130 to 133 atoms): 51 to 2,049 s each on 8 vCPUs (AMD EPYC, Intel Xeon).", "search for the step's paths with the learned potential PET-MAD and D3(BJ) (130 atoms): 10,160 s on 16 vCPUs (AMD EPYC).", "searches for saddles and their ends with a learned potential, and not DFT, 3 runs (130 atoms): 22 to 220 s each on one shared H100.", "single points of a molecule or a capped cluster in HSE06-D3(BJ), ωB97M-V, r²SCAN+rVV10, in a triple-zeta basis, in PySCF, 9 runs (3 to 21 atoms): 15 to 178 s each on 8 vCPUs (AMD EPYC, Intel Xeon).", "CCSD(T) of a molecule or a capped cluster in a triple-zeta basis, with MP2 in a quadruple-zeta one, in PySCF, 7 runs (15 to 21 atoms): 205 to 948 s each on 16 vCPUs (AMD EPYC, Intel Xeon).", "CCSD(T) of a molecule or a capped cluster in a triple-zeta basis, with MP2 in a quadruple-zeta one, in PySCF, 2 runs (3 to 6 atoms): 9 to 13 s each on 8 vCPUs (AMD EPYC, Intel Xeon)."]}